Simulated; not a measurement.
{"formula": "ScNiIn5", "space_group": "P4/mmm", "property": "electric field gradients and quadrupole couplings", "method": {"name": "r²SCAN", "program": "dft", "known_error": "In our tests on 74 crystals, 83 quadrupole couplings of various elements lay typically 10% from the measured ones, and within 25% four times in five, though small ones can be far off."}, "notes": ["The gradients are for atoms at rest. Vzz is the tensor's principal value of largest size. A coupling is the size of eQVzz/h, for the isotope's tabulated quadrupole moment Q (Stone, IAEA, INDC(NDS)-0833, 2021). A site's number counts its element's sites in the structure's order.", "Spin–orbit coupling is left out, which can move the gradients at and beside In. In our tests it moved some heavy elements' by next to nothing, and Bi's in Bi₂Se₃ by over half."], "caution": "Some of these results are doubtful; see the notes after them.", "structure": {"cell": {"a": 4.52, "c": 7.271}, "sites": [["Sc", "1a", 0, 0, 0], ["Ni", "1b", 0, 0, 0.5], ["In", "1c", 0.5, 0.5, 0], ["In", "4i", 0, 0.5, 0.2986]], "relaxed_in": "r²SCAN", "starting_structure": "a calculated one from the Alexandria database"}, "values": {"sites": {"Sc": {"Vzz_1e21_V_per_m2": -0.3, "asymmetry": 0.0, "isotope": "45Sc", "quadrupole_coupling_size_MHz": 1.6, "highest_NQR_line_MHz": 0.342}, "Ni": {"Vzz_1e21_V_per_m2": null}, "In1": {"Vzz_1e21_V_per_m2": 8.3, "asymmetry": 0.0, "Vzz_axis": "along c", "isotope": "115In", "quadrupole_coupling_size_MHz": 155, "highest_NQR_line_MHz": 25.8}, "In2": {"Vzz_1e21_V_per_m2": 16.3, "asymmetry": 0.38, "Vzz_axis": "at right angles to c", "isotope": "115In", "quadrupole_coupling_size_MHz": 304, "highest_NQR_line_MHz": 50.0}}}, "ground_state": {"method": "r²SCAN", "program": "dft", "energy_above_hull_meV_per_atom": 14, "magnetic_order": "none"}, "notes_on_the_results": {"notes": ["In 10²¹ V/m², Vzz comes out as −0.28 (asymmetry 0.00) at Ni. That isn't given as a value, since it changes much with the k-points.", "By Löwdin's projections, In1's p orbital along the axis of Vzz holds 0.65 electrons, and the two across it 0.79 each on average; In2's p orbital along the axis of Vzz holds 0.56 electrons, and the two across it 0.79 each on average. These counts move charge from anions to cations, so they compare only between sites with like neighbours, and to about 0.03 electron. In our tests such counts followed large changes of a gradient, but not always those of about 10%.", "At Sc, a coarser mesh of k-points may change the gradient by up to a quarter, or by 0.04 × 10²¹ V/m² where it is small."]}, "run_times": {"this_property": ["r²SCAN single point with electric field gradients (7 atoms, 2,592 k-points): 16 s on 16 vCPUs (AMD EPYC).", "r²SCAN single point with electric field gradients (7 atoms, 1,176 k-points): 30 s on 4 vCPUs (Intel Xeon).", "r²SCAN single point (7 atoms, 576 k-points): 23 s on 4 vCPUs (AMD EPYC).", "Together these used 7.8 vCPU-minutes."]}}